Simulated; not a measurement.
{"formula": "CsRbTcO4", "space_group": "P2_1/m", "property": "magnetic ground state among collinear orders", "method": {"name": "r²SCAN", "program": "dft", "known_error": "On insulators without a U in our tests, it told rightly whether a magnet has a net moment or is an antiferromagnet in 124 of 135, missed measured ordered moments by 0.4 μB on average, and gave an order to 9 of 22 that really have none. Its competing phases and elements may have used any of our builds. Put on one zero, their energies agreed within 0.13 meV per atom in nine of ten, but about one magnetic run in fifty ended in another state."}, "notes": ["The moments are spins alone, and a site's is that within a sphere whose radius is about 0.4 of its atom's shortest bond. That holds only a third to three quarters of a 4d or 5d ion's spin.", "A label such as O1 counts that element's sites, in the structure's order."], "caution": "Some of these results are doubtful; see the notes after them.", "values": {"magnetic_order": "antiferromagnetic", "kind_of_order_is_decided_in_this_method": false, "net_moment_μB_per_formula_unit": 0.0, "site_moments_μB": {"Tc": [0.41, -0.41], "O1": [0.08, -0.08], "O2": [0.03, -0.03], "O3": [0.07, -0.07]}, "list_of_orders": [{"order": "the ground state's order (spins opposed in half of the Tc–Tc pairs at 5.23 Å, half at 5.50 Å and all at 5.88 Å)", "energy_meV_per_magnetic_atom": -0.9}, {"order": "spins opposed in none of the Tc–Tc pairs at 5.23 Å, none at 5.50 Å and all at 5.88 Å", "energy_meV_per_magnetic_atom": -0.6}, {"order": "spins opposed in all of the Tc–Tc pairs at 5.23 Å, none at 5.50 Å and all at 5.88 Å", "energy_meV_per_magnetic_atom": -0.5}, {"order": "spins opposed in half of the Tc–Tc pairs at 5.23 Å, half at 5.50 Å and none at 5.88 Å", "energy_meV_per_magnetic_atom": -0.4}, {"order": "parallel spins", "energy_meV_per_magnetic_atom": 0}]}, "structure": {"cell": {"a": 5.878, "b": 6.316, "c": 8.353, "beta": 106.58}, "sites": [["Cs", "2e", 0.1492, 0.25, 0.1218], ["Rb", "2e", 0.7971, 0.25, 0.4876], ["Tc", "2e", 0.3962, 0.25, 0.7398], ["O", "2e", 0.318, 0.25, 0.516], ["O", "2e", 0.7082, 0.25, 0.8043], ["O", "4f", 0.2594, 0.0268, 0.7999]], "relaxed_in": "r²SCAN", "starting_structure": "a calculated one from the Alexandria database"}, "ground_state": {"method": "r²SCAN", "program": "dft", "energy_above_hull_meV_per_atom": 25}, "notes_on_the_results": {"notes": ["By their coarse meshes of k-points, the list's energies can be several meV off.", "The magnetic order is undecided, since the lowest states are too close to rank with confidence. One of them has a net moment of 1.0 μB per formula unit, and the values are for another. Spins are opposed in half of the Tc–Tc pairs at 5.23 Å and in half at 5.50 Å. The spins form (110) layers 1.2 to 3.0 Å apart, two up and two down.", "This is the lowest state found from 11 collinear starts. The list's distances and energies, per Tc, are from rougher runs with fewer k-points, on the structure relaxed from parallel spins. With the full k-points, and relaxed only where that promised a gain, this state lies 0.9 meV per Tc below parallel spins. Relaxing this order promised next to no gain, so its structure is the one to which the parallel start relaxed. The gap depends on the order: in r²SCAN and on the same k-points, another state, with a net moment of 1.0 μB per formula unit, has a gap that is 0.14 eV narrower. The list leaves out further states, from +0.2 up.", "Without a U, the gap in r²SCAN of a compound with moments on an open d shell can be several times too narrow."]}}